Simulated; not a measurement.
{"formula": "NiPS", "space_group": "P2_1/c", "property": "magnetic ground state among collinear orders", "method": {"name": "r²SCAN", "program": "dft", "known_error": "On metals of V to Ni other than oxides and halides in our tests, it told rightly whether a magnet has a net moment or is an antiferromagnet in 82 of 96, made strong magnets' net moments 14% too large on average, and gave moments to 13 of 22 that have no magnetic order. Its competing phases and elements may have used any of our builds. Put on one zero, their energies agreed within 0.13 meV per atom in nine of ten, but about one magnetic run in fifty ended in another state."}, "notes": ["The moments are spins alone, and a site's is that within a sphere whose radius is about 0.4 of its atom's shortest bond.", "Moments that are too large can reverse the polarisation's sign, as they do in iron.", "In our tests r²SCAN made most magnetic metals' net moments too large, a few by over half. A weak moment can be several times too large, and even a large one may not be real."], "caution": "Some of these results are doubtful; see the notes after them.", "structure": {"cell": {"a": 5.715, "b": 5.553, "c": 5.702, "beta": 104.09}, "sites": [["Ni", "4e", 0.2453, 0.0054, 0.2487], ["P", "4e", 0.1481, 0.1158, 0.8494], ["S", "4e", 0.341, 0.6138, 0.1636]], "relaxed_in": "r²SCAN", "starting_structure": "a calculated one from the Alexandria database"}, "values": {"magnetic_order": "ferromagnetic", "kind_of_order_is_decided_in_this_method": true, "net_moment_μB_per_formula_unit": 0.85, "magnetisation_T": 0.22, "site_moments_μB": {"Ni": 0.68, "P": 0.04, "S": 0.08}, "spin_polarisation_at_fermi_level_percent": -15, "list_of_orders": [{"order": "parallel spins", "energy_meV_per_magnetic_atom": 0}, {"order": "spins opposed in none of the Ni–Ni pairs at 3.47 Å, all at 3.55 Å, none at 3.94 Å and half at 4.02 Å", "energy_meV_per_magnetic_atom": 6.4}, {"order": "spins opposed in all of the Ni–Ni pairs at 3.47 Å, all at 3.55 Å, half at 3.94 Å and half at 4.02 Å (0.5 μB on Ni)", "energy_meV_per_magnetic_atom": 12.6}, {"order": "spins opposed in all of the Ni–Ni pairs at 3.47 Å, none at 3.55 Å, half at 3.94 Å and none at 4.02 Å (0.4 μB on Ni)", "energy_meV_per_magnetic_atom": 18.0}]}, "ground_state": {"method": "r²SCAN", "program": "dft", "energy_above_hull_meV_per_atom": 35}, "notes_on_the_results": {"notes": ["By their coarse meshes of k-points, the list's energies can be several meV off.", "The polarisation is averaged over about 0.1 eV, and is negative since it favours the minority spin.", "The crystal lies 35 meV per atom above another structure of this formula, one built by analogy with a form of PdPS, in space group Pbcn.", "This is the lowest state found from 14 collinear starts. The list's distances and energies, per Ni, are from rougher runs with fewer k-points, on the structure relaxed from parallel spins. With the two compared states relaxed and with the full k-points, the best other state of short period (spins opposed in all of the pairs at 3.47 Å, all at 3.55 Å, half at 3.94 Å and half at 4.02 Å) lies 10.4 meV per Ni higher. An order that turns over less often, as with two layers up and two down, or unevenly, as with one spin in four, lies closer to parallel spins, at +5.0 meV per Ni with the full k-points, but isn't counted as the best other state. The list leaves out further states, from +19.4 up.", "It isn't a half-metal: the minority spin has a gap of 0.31 eV, but the Fermi level lies 0.28 eV above it."]}}